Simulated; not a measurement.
{"formula": "Eu(OH)Br·2H2O", "space_group": "P4/nmm", "property": "magnetic ground state among collinear orders", "method": {"name": "r²SCAN+rVV10", "program": "dft", "known_error": "On compounds whose moments are Eu's in our tests, it told rightly whether a magnet has a net moment or is an antiferromagnet in 40 of 65, gave a net moment to 25 of the 51 antiferromagnets, and gave moments to all 6 that have no magnetic order. Its competing phases and elements may have used any of our builds. Put on one zero, their energies agreed within 0.13 meV per atom in nine of ten, but about one magnetic run in fifty ended in another state."}, "notes": ["The moments are spins alone, and a site's is that within a sphere whose radius is about 0.4 of its atom's shortest bond.", "r²SCAN can make the volume of a compound of divalent Eu 5% too small.", "r²SCAN puts europium's filled 4f states too high, so the real gap may be much wider than r²SCAN's."], "caution": "Some of these results are doubtful; see the notes after them.", "structure": {"origin_choice": 2, "cell": {"a": 4.366, "c": 11.215}, "sites": [["Eu", "2c", 0.25, 0.25, 0.1879], ["O", "2c", 0.25, 0.25, 0.5614], ["O", "4f", 0.75, 0.25, 0.3186], ["H", "2c", 0.25, 0.25, 0.4757], ["H", "8i", 0.25, 0.5667, 0.6267], ["Br", "2c", 0.25, 0.25, 0.9056]], "relaxed_in": "r²SCAN+rVV10", "starting_structure": "a calculated one from the Open Quantum Materials Database"}, "values": {"magnetic_order": "ferromagnetic", "kind_of_order_is_decided_in_this_method": false, "net_moment_μB_per_formula_unit": 7.0, "magnetisation_T": 0.76, "site_moments_μB": {"Eu": 6.81}, "list_of_orders": [{"order": "parallel spins", "energy_meV_per_magnetic_atom": 0}, {"order": "spins opposed in none of the Eu–Eu pairs at 4.37 Å, none at 5.22 Å, none at 6.17 Å and all at 7.65 Å", "energy_meV_per_magnetic_atom": 0.0}, {"order": "spins opposed in none of the Eu–Eu pairs at 4.37 Å, all at 5.22 Å, none at 6.17 Å and none at 7.65 Å", "energy_meV_per_magnetic_atom": 0.8}, {"order": "spins opposed in none of the Eu–Eu pairs at 4.37 Å, all at 5.22 Å, none at 6.17 Å and all at 7.65 Å", "energy_meV_per_magnetic_atom": 0.8}, {"order": "spins opposed in half of the Eu–Eu pairs at 4.37 Å, half at 5.22 Å, all at 6.17 Å and half at 7.65 Å", "energy_meV_per_magnetic_atom": 1.1}]}, "ground_state": {"method": "r²SCAN+rVV10", "program": "dft", "energy_above_hull_meV_per_atom": 0}, "notes_on_the_results": {"notes": ["By their coarse meshes of k-points, the list's energies can be several meV off.", "The magnetic order is undecided, since the lowest states are too close to rank with confidence. One of them has opposed spins and no net moment, and the values are for another. The pairs that Br bridges at over 140° are Eu–Br–Eu at 6.17 Å (142°).", "This is the lowest state found from six collinear starts. The list's distances and energies, per Eu, are from rougher runs with fewer k-points, on the structure relaxed from parallel spins. With the full k-points, and relaxed only where that promised a gain, the best other state lies within 0.1 meV per Eu of it. The gap depends on the order: in r²SCAN+rVV10 and on the same k-points, another state, with opposed spins and no net moment, has a gap that is 0.09 eV wider. The list leaves out further states, from +0.8 up."]}}